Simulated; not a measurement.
{"formula": "Y2ScMgC", "space_group": "P4/mmm", "property": "electric field gradients and quadrupole couplings", "method": {"name": "r²SCAN", "program": "dft", "known_error": "In our tests on 74 crystals, none a known magnet or with a U, 83 quadrupole couplings lay typically 10% from the measured ones, but small ones can be far off, and in four salts with nearly degenerate d orbitals Fe's Mössbauer splittings were mostly 1.6 to 3 times too large."}, "notes": ["The gradients are for atoms at rest. Vzz is the tensor's principal value of largest size. A coupling is the size of eQVzz/h, for the isotope's tabulated quadrupole moment Q (Stone, IAEA, INDC(NDS)-0833, 2021).", "The gradients are those of the magnetic state, whose order, uneven filling of the orbitals or slight distortion can give a site a gradient or an asymmetry that the structure's symmetry forbids. Where it makes a site's atoms differ, the largest is given. An NQR line leaves out the hyperfine field of that order, which would split it."], "caution": "Some of these results are doubtful; see the notes after them.", "structure": {"cell": {"a": 5.04, "c": 4.538}, "sites": [["Y", "2e", 0, 0.5, 0.5], ["Sc", "1a", 0, 0, 0], ["Mg", "1c", 0.5, 0.5, 0], ["C", "1b", 0, 0, 0.5]], "relaxed_in": "r²SCAN", "starting_structure": "a calculated one from the Alexandria database"}, "values": {"sites": {"Y": {"Vzz_1e21_V_per_m2": -18.6, "asymmetry": 0.11}, "Sc": {"Vzz_1e21_V_per_m2": -12.5, "asymmetry": 0.0, "Vzz_axis": "along c (towards a neighbouring C)", "isotope": "45Sc", "quadrupole_coupling_size_MHz": 66.4, "highest_NQR_line_MHz": 14.2}, "Mg": {"Vzz_1e21_V_per_m2": 1.05, "asymmetry": 0.0, "isotope": "25Mg", "quadrupole_coupling_size_MHz": 5.07, "highest_NQR_line_MHz": 1.52}, "C": {"Vzz_1e21_V_per_m2": -0.77, "asymmetry": 0.0}}}, "ground_state": {"method": "r²SCAN", "program": "dft", "energy_above_hull_meV_per_atom": 17, "magnetic_order": "ferromagnetic", "kind_of_order_is_decided_in_this_method": false}, "notes_on_the_results": {"notes": ["At Y, Mg and C, a coarser mesh of k-points may change the gradient by up to a quarter, or by 0.04 × 10²¹ V/m² where it is small.", "The remaining notes are on the crystal's structure and ground state.", "The magnetic order is undecided, since the lowest states are too close to rank with confidence. DFT often gives a metal weak moments that the real one lacks, so this one's may not be real."]}, "run_times": {"this_property": ["r²SCAN single point with electric field gradients (5 atoms, 3,328 k-points, spin-polarised): 42 s on 16 vCPUs (AMD EPYC).", "r²SCAN single point with electric field gradients (5 atoms, 1,600 k-points, spin-polarised): 35 s on 4 vCPUs (AMD EPYC).", "Together these used 14 vCPU-minutes."]}}